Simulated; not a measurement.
{"formula": "RbCu4Br7", "space_group": "Pmn2_1", "property": "band gap", "method": {"name": "HSE06, without phonons or spin–orbit coupling", "program": "dft", "known_error": "In our tests on 44 magnetic insulators of 3d metals, HSE06 missed the measured gap, mostly an edge of absorption, by 0.7 eV on average, and was usually too wide."}, "notes": ["HSE06's band edges were sought on its k-mesh, at points where the ground state's bands lie at or near their edges, and where its own levels pointed to a narrower gap. So a place that symmetry doesn't fix is usually taken from those bands, and is only rough.", "Coordinates of k are in the reciprocal axes of the conventional cell.", "The remaining notes are on the crystal's structure and ground state.", "r²SCAN binds monovalent Cu in halides too weakly against divalent Cu and the metal, by 0.3 to 0.5 eV for each Cu atom in our tests against measurement. So it makes the real CuCl, CuBr and CuI unstable, and halides with less Cu too stable.", "Without a U, r²SCAN+rVV10 can turn an insulating oxide or halide with moments into a metal.", "r²SCAN+rVV10 can give a metal moments that are too large, or that the real one lacks, and can choose the wrong order."], "structure": {"cell": {"a": 15.947, "b": 6.401, "c": 6.305}, "sites": [["Rb", "2a", 0, 0.1849, 0], ["Cu", "4b", 0.1231, 0.6572, 0.3721], ["Cu", "4b", 0.2493, 0.1789, 0.3932], ["Br", "2a", 0, 0.829, 0.495], ["Br", "4b", 0.1167, 0.3076, 0.497], ["Br", "4b", 0.1164, 0.6994, -0.0057], ["Br", "4b", 0.2529, 0.8126, 0.5041]], "relaxed_in": "r²SCAN+rVV10", "starting_structure": "a calculated one from the Alexandria database"}, "values": {"band_gap_eV": 0.08, "gap_type": "direct", "valence_top_at": "near k = (0, 0.5, 0)", "conduction_bottom_at": "near k = (0, 0.5, 0)", "least_direct_gap_eV": 0.08, "sizes_of_the_largest_moments_within_atomic_spheres_μB": {"Cu": 0.35, "Br": 0.12}}, "ground_state": {"method": "r²SCAN+rVV10", "program": "dft", "energy_above_hull_meV_per_atom": 10, "band_gap_eV": 0.0, "magnetic_order": "ferromagnetic"}, "notes_on_the_results": {"notes": ["Both edges belong to the minority spin."]}, "run_times": {"this_property": ["HSE06 single point with band energies, 3 runs (24 atoms, 24 k-points, spin-polarised): from 3.4 min (bands at 8 k-points) to 3.8 min (bands at 9 k-points) on 32 vCPUs (Intel Xeon), summing to 11 min.", "PBEsol+U single point (24 atoms, 9 k-points, spin-polarised): 39 s on 4 vCPUs (Intel Xeon).", "HSE06 single point (24 atoms, 24 k-points, spin-polarised): 2.8 min on 32 vCPUs (Intel Xeon).", "Together these used 7.2 vCPU-hours."]}}